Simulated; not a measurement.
{"formula": "Ba2Sr5Bi3P2", "space_group": "I4/mmm", "property": "optical response and colour of a metal", "method": {"name": "r²SCAN+rVV10", "program": "dft", "known_error": "In our tests on 21 metals, its reflectance near 633 nm missed the measured one by 4 percentage points in the median, but by 19 to 28 in copper, TiN and AuAl₂, and in an earlier test by 38 in VN."}, "notes": ["The spectrum is that of independent particles, without local fields or spin–orbit coupling. The free electrons' damping isn't calculated, but taken as 0.1 eV. The transitions between bands are smeared by 0.1 eV, and their lifetimes, which would smooth peaks and dips, are left out.", "A reflectance is a flat surface's at normal incidence, and the colour is that of its mirror reflection in daylight. They and ε are means over polarisations. The film is free-standing and has that mean ε, and the sunlight is AM1.5G. The sphere is far smaller than the wavelength, and a value for a range is a mean over photon energy.", "The lowest plasmon is taken as the first energy at which ε₁ rises through zero with an ε₂ under 2, or under 5 if that zero is sharp. The strongest peak of energy loss can lie far higher. Over 8 eV ε₁ often grazes zero, so the plasmon can be many eV wide, and another zero could have counted. Its energy hasn't been tested against measurement."], "structure": {"cell": {"a": 5.684, "c": 29.424}, "sites": [["Ba", "4e", 0, 0, 0.2044], ["Sr", "2a", 0, 0, 0], ["Sr", "8g", 0, 0.5, 0.0978], ["Bi", "2b", 0, 0, 0.5], ["Bi", "4e", 0, 0, 0.3256], ["P", "4e", 0, 0, 0.0985]], "relaxed_in": "r²SCAN+rVV10", "starting_structure": "a calculated one from the Alexandria database"}, "values": {"unscreened_plasma_energy_of_free_electrons_eV": 1.58, "least_unscreened_plasma_energy_over_polarisations_eV": 0.97, "polarisation_of_plasmon_and_onset": "across c", "lowest_plasmon_eV": 10.37, "interband_onset_eV": null, "reflectance_percent": {"450 nm": 37, "550 nm": 35, "633 nm": 30, "650 nm": 29}, "permittivity_at_633_nm": {"ε1": 11, "ε2": 3.0}, "interband_ε2": {"0.5 eV": 13, "0.75 eV": 5.5, "1 eV": 4.0, "1.25 eV": 1.8, "1.5 eV": 0.56, "2 eV": 3.4, "3 eV": 11, "5 eV": 4.0}, "colour_CIELAB": {"L*": 65, "a*": -3, "b*": -4, "C*": 5}, "sunlight_absorbed_by_an_opaque_piece_percent": 71, "daylight_through_a_10_nm_film_percent": 46, "width_of_hyperbolic_range_eV": 0.0, "absorption_of_a_small_sphere_in_water_um2_per_um3": {"400 to 700 nm": 9.2, "700 to 1350 nm": 3.7}, "mean_interband_ε2_from_800_to_2500_nm": 4.3}, "ground_state": {"method": "r²SCAN+rVV10", "program": "dft", "energy_above_hull_meV_per_atom": 102, "magnetic_order": "none"}, "notes_on_the_results": {"notes": ["The free electrons' plasma energy is 1.58 eV (1.8 across c and 1.0 along c). The plasmon is given for light polarised across c, where the crystal conducts best. That polarisation's ε₁ first rises through zero at 0.87 eV, but with an ε₂ of 3.9 that is too damped to count as a plasmon. With such a loss a zero counts only if its width is under a fifth of its energy, and this one's width is 0.63 eV. The lowest zero that is sharp, or has little loss, is the plasmon at 10.37 eV. By axis, the lowest plasmons are: none under 8 eV (a zero at 0.87 eV is too damped) across c and 4.78 eV (a zero at 0.69 eV is too damped) along c.", "Up to 8 eV, the mean ε₂ of the transitions between bands has a local peak of 12 at 3.8 eV. For light polarised across c, the ε₂ of the transitions between bands is already over 1 at 0.3 eV, the lowest energy that is looked at, so no onset is given. But it falls under 1 higher up. Counting only energies below 5 eV, it stays there longest from 1.13 eV, and that stretch ends at 1.68 eV. A clear window, in which it stays under 1 just above the plasmon, is looked for only where the plasmon lies under 5 eV.", "At 633 nm, depending on the polarisation, it reflects 31% across c and 28% along c, a contrast of 3 points.", "Between 0.5 and 5 eV, a small sphere of it in water absorbs with its most prominent peak at 0.78 eV, where its cross-section for each volume is 12 μm² per μm³ and ε is −1.7 + 5.1i for the polarisation that absorbs most. By 5 eV that cross-section has risen further, to 97. The sphere's plasmon needs ε₁ near −3.5 and a small ε₂.", "From 5.74 eV to 6.27 eV, ε₁ is negative for one polarisation and positive for another, and that is the widest of several such stretches. But to count as hyperbolic it has to be larger in size than ε₂ in both, and no such range is 0.05 eV wide. Within that stretch it comes nearest at 6.12 eV, where ε is 0.39 + 3.3i across c and −0.54 + 4.0i along c."]}, "run_times": {"this_property": ["r²SCAN+rVV10 single point with independent-particle optics (12 atoms, 128 k-points, 64-point k-mesh for the optics, 222 bands, k·p interpolation between the k-points): 2.6 min on 4 vCPUs (AMD EPYC)."]}}